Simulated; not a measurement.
{"formula": "CsTlVCl6", "space_group": "C2", "property": "Bader charges", "method": {"name": "r²SCAN+U+rVV10 (U = 1 eV on V), with Bader's analysis of the density", "program": "our DFT code", "known_error": "In our tests on over 100 crystals, our DFT code's and VASP's mean charges of an element differed by 0.01 e in the median, and by about 0.3 e at most, in perchlorates, where our DFT code's match a calculation with all the electrons."}, "notes": ["A Bader charge is not an oxidation state: in a salt it's usually smaller, and in an alloy it also counts how the atoms share the space.", "Our own script averages the atoms' charges, and gives any maximum of the density on a bond between two like atoms of a non-metal or metalloid to those atoms.", "The values leave out spin–orbit coupling.", "The remaining notes are on the crystal's structure and ground state.", "In our tests on five chlorides and bromides, the gap in r²SCAN with a U was up to 1.5 eV too narrow.", "r²SCAN+U+rVV10 can choose the wrong magnetic order, or give one to a crystal that really has none.", "A U can give moments to a compound with one d electron that really has none, as it does the metal SrVO₃, and VO₂, whose ions really pair.", "With a U, an order of the d orbitals can distort a crystal far more than it really does."], "caution": "The crystal's structure or ground state is in some doubt; see the notes after the results.", "values": {"mean_charges_e": {"Cs": 0.89, "Tl": 0.78, "V": 1.94, "Cl": -0.6}, "mean_basin_volumes_Å3": {"Cs": 39.3, "Tl": 31.8, "V": 8.4, "Cl": 31.2}}, "structure": {"cell": {"a": 8.026, "b": 10.474, "c": 6.823, "beta": 95.42}, "sites": [["Cs", "2a", 0, 0, 0], ["Tl", "2b", 0, 0.7393, 0.5], ["V", "2b", 0, 0.3367, 0.5], ["Cl", "4c", 0.1565, 0.4943, 0.6692], ["Cl", "4c", 0.1655, 0.1869, 0.6712], ["Cl", "4c", 0.1799, 0.3338, 0.2471]], "relaxed_in": "r²SCAN+U+rVV10 (U = 1 eV on V)", "starting_structure": "a calculated one from the Alexandria database"}, "ground_state": {"method": "r²SCAN+U+rVV10", "program": "our DFT code", "energy_above_hull_meV_per_atom": 114, "magnetic_order": "ferromagnetic", "kind_of_order_is_decided_in_this_method": false}, "notes_on_the_results": {"notes": ["The basins leave out 7% of the cell, where the density is under 0.001 electrons per bohr³.", "The remaining notes are on the crystal's structure and ground state.", "The crystal's relaxation moved far from the starting structure.", "The crystal's relaxation began in space group P312 with 9 atoms in the primitive cell, and didn't keep that symmetry.", "The magnetic order is undecided, since the lowest states are too close to rank with confidence."]}, "run_times": {"this_property": ["Our DFT code, r²SCAN+U+rVV10 single point with Bader charges (9 atoms, 144 k-points, spin-polarised): 32 s on 16 vCPUs (Intel Xeon)."]}}